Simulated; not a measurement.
{"material": "AlN with Mg on 8.33% of the cation sites and Si on 8.33% of the cation sites, as a (0001) film at +2% biaxial strain", "series": ["AlN with 4 Mg on cation sites and 4 X on cation sites, in a cell of 48 formula units, as a film at +2% strain: the element X changes", "AlN with 4 Mg on cation sites and 4 Si on cation sites, in a cell of 48 formula units, as a film: the strain changes", "AlN with 4 X on cation sites and 4 Si on cation sites, in a cell of 48 formula units, as a film at +2% strain: the element X changes", "AlN with n Mg on cation sites and n Si on cation sites, in a cell of 48 formula units, as a film at +2% strain: the number n changes"], "method": "Plane-wave PAW DFT in our DFT code, with static nuclei, in a neutral periodic cell of 48 formula units, Al40Mg4Si4N48. Structures were searched with the learned potential PET-MAD, which also proposed the steps, and relaxed on r²SCAN+rVV10's forces at the k-point (¼, ¼, ¼). Values in r²SCAN, PBEsol and LDA are each relaxed again in that functional, on its own lattice, and HSE06's are single points on the r²SCAN+rVV10 structures. Energies, gaps and charges are taken on four k-points that include Γ, after a search for lower electronic states, which also tries spin in the main method, and in the others if the gap is narrow. A gap is between the last filled and the first empty level there, a defect's included. The smooth cutoff is centred at 570 eV, or 510 eV in HSE06. The film is a bulk cell with no surfaces, whose plane is held at this strain from the same composition's stress-free wurtzite phase (positive is tensile). Its height is free. The cations are in one fixed quasi-random arrangement. Coordinations are Hoppe's effective ones, with their weighted bond lengths. The dopants' and vacancies' sites aren't searched again in the reversed state, so it can differ in energy. Uniform reversal is a climbing elastic band on which the columns of atoms along c are held in step. The atoms are otherwise free. A barrier is its top over the starting state. That top wasn't tested for a second unstable direction, so a lower way may lie beside it. The polarisation is half the charge that a reversal moves along c, by Berry phases. Those phases, and the images' and the reversed state's energies, are at (¼, ¼, ¼). The steepest slope is the field along c at which the band's own path would run downhill throughout. Nothing is relaxed in a field, so it only estimates the intrinsic coercive field. Real films switch by nuclei and moving walls, at lower fields. The free path holds no atoms, and its barrier depends on the cell's size. It was searched with PET-MAD, on which its way between the saddles rests. The other methods have only the saddle that is highest in the main one.", "known_errors": ["The checks against measurements give mean differences, for r²SCAN+rVV10 unless another method is named. Our marks were set beforehand. A value's is in brackets, and changes between compositions or stresses have to be within 50% of their size, with 80% going the right way.", "The polarisation, against the remanent one of AlScN, AlBN, AlYN, AlGdN, GaScN and ZnMgO films: 7% off on 15 values (mark 10%); the changes are 37% off; 6 of 6 go the right way. This met our marks.", "The steepest slope of a uniform reversal's energy against its polarisation, in stress-free cells, against alloy films' coercive fields: 4.0 times as large on 9 values (mark 50%). This missed our marks. In clamped AlScN it's 6 times. Films switch by nuclei and moving walls.", "That slope's relative changes, against those of coercive fields: the changes are 39% off; 12 of 14 go the right way. This met our marks.", "Barriers have no measured values. Other dopants weren't checked, nor the effects of vacancies.", "VASP's r²SCAN+rVV10 differs by 1% on 6 barriers (of 228 meV per formula unit on average).", "In undoped crystals, on 24 barriers (of 409 meV per formula unit on average), the differences from the RPA are 3% for r²SCAN+rVV10, 4% for r²SCAN, 8% for PBEsol, 4% for LDA and 2% for HSE06.", "The free path is searched twice, the second time harder, and the lower sound one is kept. ", "Our DFT code warns that the Berry phases' mesh is coarse, but 2×2×4 k-points changed 7 polarisations by 0.2% at most.", "Another quasi-random arrangement of the dopants changed 12 uniform barriers by 4% on average, and 19 meV per formula unit at most."], "starting_state": {"r²SCAN+rVV10": {"a_A": 3.171, "c_A": 4.92, "c_over_a": 1.551, "mean_u": 0.3874, "least_and_most_buckling_of_a_column_A": [0.45, 0.64], "volume_per_cation_site_A3": 21.43, "by_element": {"Al": {"coordination": 3.9, "bond_A": 1.904, "bader_charge_e": 2.5}, "Mg": {"coordination": 4.0, "bond_A": 2.048, "bader_charge_e": 1.7}, "Si": {"coordination": 3.9, "bond_A": 1.793, "bader_charge_e": 3.12}, "N": {"coordination": 3.8, "bond_A": 1.898, "bader_charge_e": -2.48}}, "mean_stress_in_the_plane_GPa": 8.5}, "gap_eV": {"r²SCAN+rVV10": 3.84, "HSE06": 4.61}}, "uniform_reversal": {"by the layered hexagonal structure": {"motion": "Each buckled layer flattens, and buckles the other way.", "barrier_meV_per_formula_unit": {"r²SCAN+rVV10": 276.0, "r²SCAN": 284.3, "PBEsol": 242.2, "LDA": 241.5, "HSE06": 274.5}, "polarisation_uC_per_cm2": {"r²SCAN+rVV10": 125.8, "r²SCAN": 125.8, "PBEsol": 124.3, "LDA": 126.1}, "steepest_slope_as_a_field_there_and_back_MV_per_cm": {"r²SCAN+rVV10": [29.4, 29.7], "r²SCAN": [30.1, 30.2], "PBEsol": [26.0, 26.0], "LDA": [26.5, 26.5]}, "reversed_state's_energy_meV_per_formula_unit": {"r²SCAN+rVV10": 2.2, "r²SCAN": 2.2, "PBEsol": 2.1, "LDA": 2.1}, "r²SCAN+rVV10": {"anions'_mean_travel_against_the_cations_A": 1.109, "effective_charge_of_an_anion_over_that_travel_e": -3.03, "images": {"charge_switched_uC_per_cm2": [0.0, 8.1, 18.7, 32.9, 54.0, 85.1, 125.6, 165.9, 197.6, 217.7, 232.4, 243.4, 251.5], "energy_meV_per_formula_unit": [0.0, 16.2, 55.4, 110.7, 180.0, 247.0, 276.2, 248.0, 181.6, 117.1, 60.2, 18.7, 2.2], "largest_force_left_eV_per_A": 0.04}}, "top": {"r²SCAN+rVV10": {"a_A": 3.171, "c_A": 4.295, "c_over_a": 1.354, "mean_u": 0.5001, "least_and_most_buckling_of_a_column_A": [0.0, 0.01], "volume_per_cation_site_A3": 18.71, "by_element": {"Al": {"coordination": 4.0, "bond_A": 1.873, "bader_charge_e": 2.53}, "Mg": {"coordination": 4.3, "bond_A": 1.984, "bader_charge_e": 1.7}, "Si": {"coordination": 4.0, "bond_A": 1.782, "bader_charge_e": 3.18}, "N": {"coordination": 3.9, "bond_A": 1.869, "bader_charge_e": -2.51}}, "mean_stress_in_the_plane_GPa": -20.2}, "gap_eV": {"r²SCAN+rVV10": 3.78, "HSE06": 4.49}}}}, "lowest_free_path_found": {"search": "PET-MAD relaxed 10 paths, towards 1 reversed state. The one that was kept, by its r²SCAN+rVV10 top, began as the route by the layered hexagonal structure, taken by single columns. It has 20 high summits in PET-MAD, of which r²SCAN+rVV10 refined 1.", "barrier_meV_per_formula_unit": {"r²SCAN+rVV10": 76.1, "r²SCAN": 73.2, "PBEsol": 74.0, "LDA": 76.7, "HSE06": 73.6}, "r²SCAN+rVV10": {"barrier_eV_per_cell": 3.65, "barrier_over_the_lowest_uniform_one": 0.28, "columns_at_the_top": {"under a fifth of the way": 9, "on their way": 1, "over four fifths of the way": 14}}, "top": {"r²SCAN+rVV10": {"a_A": 3.171, "c_A": 4.976, "c_over_a": 1.569, "mean_u": 0.523, "least_and_most_buckling_of_a_column_A": [-0.63, 0.66], "volume_per_cation_site_A3": 21.67, "by_element": {"Al": {"coordination": 3.9, "bond_A": 1.898, "bader_charge_e": 2.5}, "Mg": {"coordination": 3.9, "bond_A": 2.039, "bader_charge_e": 1.7}, "Si": {"coordination": 3.9, "bond_A": 1.787, "bader_charge_e": 3.13}, "N": {"coordination": 3.8, "bond_A": 1.891, "bader_charge_e": -2.48}}, "mean_stress_in_the_plane_GPa": 7.0}, "gap_eV": {"r²SCAN+rVV10": 3.5, "HSE06": 4.23}}}, "changes": {"from": "AlN with Mg on 8.33% of the cation sites and Si on 8.33% of the cation sites, as a (0001) film at 0% biaxial strain", "the barrier to uniform reversal by the layered hexagonal structure, in meV per formula unit": {"r²SCAN+rVV10": -144.5, "r²SCAN": -142.1, "PBEsol": -140.2, "LDA": -146.1, "HSE06": -143.1, "methods_agree_on_the_sign": "yes"}, "the barrier on the lowest free path found, in meV per formula unit": {"r²SCAN+rVV10": -7.0, "r²SCAN": -6.4, "PBEsol": -7.2, "LDA": -7.7, "HSE06": -6.5, "methods_agree_on_the_sign": "yes"}, "the polarisation that reverses by the layered hexagonal structure, in μC/cm²": {"r²SCAN+rVV10": -9.4, "r²SCAN": -9.2, "PBEsol": -9.7, "LDA": -10.1, "methods_agree_on_the_sign": "yes"}}, "r²SCAN+rVV10_structure_at_the_top_by_the_layered_hexagonal_structure": {"cell_A": [[9.514, 0.0, 0.0], [0.0, 10.986, 0.0], [0.0, 0.0, 8.591]], "fractional_positions": {"Al": "0.0020 0.9999 0.9753; 0.1677 0.2478 0.9748; 0.9993 0.1685 0.2221; 0.1686 0.4181 0.2163; 0.9983 0.0000 0.4684; 0.1668 0.2523 0.4684; 0.9993 0.1665 0.7214; 0.1625 0.4123 0.7266; 0.0005 0.5002 0.9696; 0.1662 0.7524 0.9630; 0.0009 0.6655 0.2230; 0.1688 0.9158 0.2285; 0.0010 0.5000 0.4736; 0.1664 0.7477 0.4814; 0.9986 0.6664 0.7212; 0.1647 0.9196 0.7153; 0.3326 0.9989 0.9745; 0.4973 0.2514 0.9666; 0.3348 0.1665 0.2290; 0.4973 0.4199 0.2181; 0.4994 0.2523 0.4770; 0.3322 0.1637 0.7147; 0.3328 0.4999 0.9485; 0.5008 0.7483 0.9600; 0.5005 0.9144 0.2221; 0.5014 0.7465 0.4840; 0.5019 0.9188 0.7218; 0.8335 0.2519 0.9693; 0.6636 0.1693 0.2157; 0.6671 0.0001 0.4697; 0.8314 0.2492 0.4741; 0.6663 0.1649 0.7281; 0.8357 0.4160 0.7209; 0.6666 0.4996 0.9597; 0.8351 0.7490 0.9710; 0.8312 0.9177 0.2160; 0.6656 0.4999 0.4836; 0.8339 0.7523 0.4731; 0.6722 0.6687 0.7208; 0.8340 0.9183 0.7279", "Mg": "0.3352 0.9988 0.4700; 0.5022 0.4143 0.7252; 0.3323 0.6713 0.7288; 0.6653 0.0004 0.9738", "Si": "0.3344 0.6624 0.2155; 0.3325 0.5008 0.4933; 0.8333 0.4180 0.2227; 0.6673 0.6634 0.2236", "N": "0.9994 0.0008 0.2225; 0.1661 0.2529 0.2221; 0.9990 0.1692 0.4679; 0.1737 0.4233 0.4685; 0.9990 0.0028 0.7213; 0.1641 0.2490 0.7213; 0.9986 0.1681 0.9756; 0.1666 0.4171 0.9726; 0.9926 0.4949 0.2233; 0.1770 0.7426 0.2231; 0.9988 0.6648 0.4657; 0.1575 0.9102 0.4677; 0.9993 0.4994 0.7202; 0.1563 0.7543 0.7221; 0.0012 0.6647 0.9786; 0.1652 0.9159 0.9765; 0.3340 0.9998 0.2166; 0.4989 0.2550 0.2239; 0.3321 0.1761 0.4706; 0.4918 0.4257 0.4645; 0.3326 0.9978 0.7286; 0.4997 0.2413 0.7202; 0.3326 0.1674 0.9734; 0.4989 0.4211 0.9787; 0.3310 0.5072 0.2273; 0.5008 0.7342 0.2232; 0.3339 0.6576 0.4617; 0.5088 0.9072 0.4657; 0.3231 0.4967 0.7139; 0.5116 0.7512 0.7219; 0.3329 0.6645 0.9828; 0.4921 0.9084 0.9781; 0.6669 0.0020 0.2279; 0.8327 0.2616 0.2222; 0.6665 0.1696 0.4683; 0.8330 0.4172 0.4628; 0.6688 0.0004 0.7146; 0.8338 0.2522 0.7214; 0.6670 0.1780 0.9749; 0.8341 0.4193 0.9810; 0.6756 0.5024 0.2236; 0.8247 0.7444 0.2226; 0.6689 0.6642 0.4589; 0.8343 0.9159 0.4694; 0.6778 0.5053 0.7207; 0.8348 0.7499 0.7215; 0.6679 0.6646 0.9856; 0.8426 0.9110 0.9743"}}, "run_times": ["one route's r²SCAN+rVV10 relaxations and elastic bands in our DFT code, with starts and steps from PET-MAD (96 atoms): 481 s on 8 vCPUs (AMD EPYC 9755).", "a search for paths with PET-MAD, and its r²SCAN+rVV10 saddles in our DFT code, 2 runs (96 atoms): 2,757 to 5,383 s each on 16 vCPUs (AMD EPYC 9755, Intel Xeon Platinum 8488C).", "r²SCAN+rVV10 single points in our DFT code, with a search for lower electronic states and Bader charges (96 atoms): 275 s on 8 vCPUs (AMD EPYC 9755).", "the phases, bands and saddle relaxed again in r²SCAN, in our DFT code, with steps from PET-MAD (96 atoms): 312 s on 8 vCPUs (AMD EPYC 9755).", "r²SCAN single points in our DFT code, with a search for lower electronic states (96 atoms): 58 s on 8 vCPUs (AMD EPYC 9755).", "the phases, bands and saddle relaxed again in PBEsol, in our DFT code, with steps from PET-MAD (96 atoms): 289 s on 8 vCPUs (AMD EPYC 9755).", "PBEsol single points in our DFT code, with a search for lower electronic states (96 atoms): 47 s on 8 vCPUs (AMD EPYC 9755).", "the phases, bands and saddle relaxed again in LDA, in our DFT code, with steps from PET-MAD (96 atoms): 257 s on 8 vCPUs (AMD EPYC 9755).", "LDA single points in our DFT code, with a search for lower electronic states (96 atoms): 52 s on 8 vCPUs (AMD EPYC 9755).", "HSE06 single points in our DFT code, with a search for lower electronic states (96 atoms): 23 s on one H100.", "r²SCAN+rVV10 single points in our DFT code, with a search for lower electronic states and Berry phases (96 atoms): 145 s on 8 vCPUs (AMD EPYC 9755).", "r²SCAN single points in our DFT code, with a search for lower electronic states and Berry phases (96 atoms): 170 s on 8 vCPUs (AMD EPYC 9755).", "PBEsol single points in our DFT code, with a search for lower electronic states and Berry phases (96 atoms): 100 s on 8 vCPUs (AMD EPYC 9755).", "LDA single points in our DFT code, with a search for lower electronic states and Berry phases (96 atoms): 64 s on 8 vCPUs (AMD EPYC 9755)."]}